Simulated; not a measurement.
{"film": "amorphous In–Ga oxide (In:Ga = 1:2)", "defect": "an oxygen vacancy", "method": "Plane-wave PAW DFT in VASP 6.6.1, with the potentials In_d, Ga_d_GW, Zn, O and H, at 450 eV, in a periodic amorphous cell of about 72 metal atoms, made self-consistent at the one k-point (¼, ¼, ¼). Each run begins with a rough one in PBEsol, which in a charged cell gives a BRMIX warning, as it starts from neutral atoms. Every run is a single point at a structure that r²SCAN relaxed in our DFT code, in a cell that a learned potential had quenched. A defect's structure is a minimum from a search about one site. It needn't be the lowest there, nor its charge the stable one. The cell has one defect for about 100 O, and a uniform background cancels any charge. Its O are matched to the perfect film's by the least movement, which also names any vacant site, and a distance from the defect is from the nearest of that site and its H. r²SCAN and LAK are meta-GGAs, and HSE06 is a screened hybrid. A shift is a core electron's binding energy, as XPS sees it, less its element's mean in the perfect cell. An initial-state shift has no hole, and is that of the depth of r²SCAN's 1s level, for the metals too. A shift with the hole comes from the cost in total energy of taking an electron from one atom's O 1s, In 3d, Ga 2p or Zn 2p shell and out of the cell, while the valence electrons relax, without spin, and the atoms and the other core electrons are held. That cost less the 1s level's depth is set against its mean over eight O, or two atoms of that metal, drawn at random from the perfect cell, and the difference is added to the initial-state shift. A defect's cell is aligned with the perfect one on the levels of the half of the atoms that lie furthest from the defect. The atoms described are any hydroxyl's O, the nearest metal to any H on metal and, where electrons are trapped, the nearby metal or pair of metals whose spheres gain most s electrons in r²SCAN. Beside an H, those must also match the metals that hold the electrons in our DFT code. If that leaves no O or no metal, the most changed one is added, which is that within 4 Å whose 1s level the defect moves most, up or down. In, Ga and Zn count as bonded to O within 2.65, 2.35 and 2.5 Å, and to H within 2.45, 2.2 and 2.25, and H to O within 1.3.", "film's_making": "The film is modelled by 8 cubic, periodic and stoichiometric cells of 180 atoms, with no surface and no hydrogen of their own. A learned potential cooled each from a melt, at 10 K/ps from 1,900 to 700 K, at no pressure. r²SCAN relaxed the cells to zero pressure, though a cube keeps a shear stress of about 1 GPa, and aged them: it put a vacancy (neutral, and +2) or a proton at each O, or a hydride beside each metal atom, relaxed, undid that and relaxed again, and kept any form that was over 0.04 eV lower with no O–O or metal–metal bond. A wider search can still find lower ones. A sputtered or ALD film isn't made so, and its structure may differ.", "known_errors": "An initial-state shift can have the wrong sign beside a defect: in our first 450 or so defects, r²SCAN's hole added 0.4 to 1.0 eV at a hydroxyl, and took 0.3 to 1.0 eV from a metal with trapped electrons, 0.2 ± 0.1 from a hydride's metal and 0.1 ± 0.2 from an O beside a vacancy. Beside a charged defect that was alone, with no free carriers, the shifts would be roughly 0.2 eV higher for each positive charge and lower for each negative one, which can be 100% of them, and that isn't added. The few drawn atoms leave the zero of the shifts with a hole unsure by about 0.04 eV, or 8% of a shift of 0.5 eV. In five defects' cells, a cutoff of 600 eV or four k-points moved r²SCAN's shifts by at most 0.01 eV, or 2% of their mean size. Between gases, such shifts were within about 5% of those of PySCF with all electrons, though each metal had only two or three gases. No larger cell was tried, and no second code has repeated a film.", "lab_check": "Against hydroxyls' measured O 1s shifts in eight crystalline hydroxides and oxyhydroxides, r²SCAN's were 14% (0.16 eV) off on average, mostly too small, which passes our bar of 25%. LAK's and HSE06's were 12% off. In amorphous InGaZnO₄, ZnGa₂O₄ and ZnAl₂O₄, seven separations of O 1s from a metal's line, less the same in that metal's own oxide, were 92% (0.23 eV) off in r²SCAN, which misses that bar, though the sources themselves scatter by 0.1 to 0.3 eV. The shifts of metal–metal bonds in GaSe and InSe had the right sign and were 33% too small, but are too few for a test. No shift at a vacancy or a hydride was checked.", "series": "XPS shifts: oxygen vacancies in amorphous In–Ga oxide (In:Ga = 1:2)", "cell": {"name": "cell 8, site 72", "atoms_with_no_defect": "In24 Ga48 O108", "side_Å": 13.18, "film's_density_g/cm³": 5.82}, "charge": "0", "metals_about_the_vacant_site_in_the_perfect_film": "InGa2", "atoms_within_4_Å_of_the_defect_or_described_below,_by_their_numbers_in_this_cell,_xyz_in_Å": "the vacant site: 0.00 0.00 0.00; In 5: 0.42 1.38 -0.69; Ga 42: 0.14 -1.31 -1.10; O 165: 0.17 1.56 1.44; Ga 69: -0.96 0.31 2.15; O 117: -1.90 -1.19 -1.46; O 175: 1.89 -1.90 -0.35; O 89: -1.72 1.98 -1.34; O 163: -1.44 -1.52 2.22; O 167: -0.29 -3.13 -0.31; Ga 25: -2.24 0.45 -2.21; O 120: -2.60 1.08 1.87; O 80: 0.49 -1.73 -2.90; O 162: 2.24 2.61 -0.24; O 140: 0.88 2.01 -2.78; Ga 40: -1.55 -3.09 1.21; Ga 53: 3.54 -1.20 -0.82; O 159: -0.16 0.14 3.86; O 118: 3.84 0.16 0.43; Ga 32: 1.64 -3.52 0.52", "atoms": [{"line": "O 1s of atom 140", "is": "the most changed O within 4 Å", "neighbours_(and_how_many_O_each_metal_has)": "Ga at 1.84 Å (4 O), In at 2.03 Å (4 O), In at 2.23 Å (4 O)", "from_the_defect_Å": 3.54, "in_the_perfect_film": "Ga at 1.86 Å (4 O), In at 2.06 Å (4 O), In at 2.14 Å (5 O)", "moved_from_there_Å": 0.13, "initial-state_shift_in_r²SCAN_eV": 0.21, "of_which_the_change_from_the_perfect_film_eV": -0.46, "shift_with_the_hole_eV": {"r²SCAN": -0.06, "LAK": -0.06, "HSE06": -0.06}}, {"line": "In 3d of atom 5", "is": "a metal with a share of the trapped electrons", "neighbours": "O at 2.15, 2.23, 2.25 and 2.31 Å; nearest metal Ga at 2.74 Å", "from_the_defect_Å": 1.59, "in_the_perfect_film": "O at 2.11, 2.13, 2.14, 2.16 and 2.18 Å; nearest metal Ga at 3.10 Å", "moved_from_there_Å": 0.68, "s_electrons_gained_in_r²SCAN": 0.14, "initial-state_shift_in_r²SCAN_eV": 0.34, "of_which_the_change_from_the_perfect_film_eV": -0.07, "shift_with_the_hole_eV": {"r²SCAN": -0.15, "LAK": -0.16, "HSE06": -0.17}}, {"line": "Ga 2p of atom 42", "is": "a metal with a share of the trapped electrons", "neighbours": "O at 1.88, 1.99, 2.03 and 2.08 Å; nearest metal In at 2.74 Å", "from_the_defect_Å": 1.72, "in_the_perfect_film": "O at 1.85, 1.87, 1.93, 1.96 and 2.04 Å; nearest metal Ga at 3.05 Å", "moved_from_there_Å": 0.24, "s_electrons_gained_in_r²SCAN": 0.09, "initial-state_shift_in_r²SCAN_eV": 0.34, "of_which_the_change_from_the_perfect_film_eV": 0.12, "shift_with_the_hole_eV": {"r²SCAN": -0.2, "LAK": -0.19, "HSE06": -0.2}}], "other_atoms_within_4_Å": {"columns": "the atom (and its neighbours), its distance from the defect in Å, its initial-state shift in r²SCAN, and the change in that from the perfect film, in eV", "rows": ["O 165 (InGa2, was In2Ga2) 2.13 -0.17 -0.08", "Ga 69 (4 O, was 5 O) 2.37 0.28 0.37", "O 117 (Ga3) 2.68 0.25 -0.15", "O 175 (Ga3) 2.70 0.02 -0.03", "O 89 (In2Ga) 2.94 0.07 -0.24", "O 163 (InGa2) 3.05 0.25 0.40", "O 167 (Ga4) 3.16 0.83 -0.10", "Ga 25 (4 O) 3.18 -0.03 -0.23", "O 120 (InGa2) 3.38 0.07 0.39", "O 80 (InGa2) 3.42 0.14 -0.12", "O 162 (InGa2) 3.45 0.34 -0.13", "Ga 40 (4 O) 3.67 0.03 0.12", "Ga 53 (4 O) 3.83 0.33 -0.03", "O 159 (InGa3, was InGa2) 3.87 0.39 0.33", "O 118 (Ga3) 3.87 0.76 -0.07", "Ga 32 (5 O) 3.91 0.09 -0.04"]}, "initial-state_shifts_in_r²SCAN_of_the_cell's_107_O": {"mean_change_from_the_perfect_film_of_the_12_within_4_Å_eV": -0.02, "greatest_eV": {"here": 1.03, "at_the_same_sites_in_the_perfect_film": 0.97}, "number_over_+0.8_eV": {"here": 3, "at_the_same_sites_in_the_perfect_film": 3}}, "mean_seconds_for_one_hole_on_16_vCPUs,_with_the_last_two_starting_from_r²SCAN's_orbitals": {"the start in PBEsol": 329, "r²SCAN": 451, "LAK": 583, "HSE06": 3055}, "run_times": ["r²SCAN ground state, with core levels and field gradients, in VASP, 2 runs (179 to 180 atoms): 744 to 852 s each on 16 vCPUs (AMD EPYC).", "single points with a core hole in r²SCAN, then LAK, then HSE06, in VASP, 3 runs (179 atoms): 3,466 to 5,497 s each on 16 vCPUs (AMD EPYC, Intel Xeon).", "LAK ground state, with core levels and field gradients, in VASP (179 atoms): 936 s on 16 vCPUs (AMD EPYC).", "HSE06 ground state, with core levels and field gradients, in VASP (179 atoms): 3,775 s on 16 vCPUs (Intel Xeon)."]}